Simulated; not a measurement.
{"subject": "Diffusion of one In adatom on W(110)", "series": ["Adatoms on W(110), in which the adatom changes", "In adatoms on metals' bcc (110) faces, in which the substrate's metal changes"], "substrate": "The cell has W₆₄ and one adatom, in 10.95 × 10.95 Å at 109°, and is 22.2 Å high. It was cut from the bcc crystal (a = 3.162 Å in r²SCAN+rVV10), with close-packed rows along x, and its lowest 32 atoms are held. The clean slab was relaxed in each semilocal method, also from one random shake, which found nothing lower by over 0.02 eV. No other reconstruction was tried, whatever the real face does.", "method": {"r²SCAN+rVV10": "Plane-wave PAW in the DFT code, with a cutoff of 450 eV (the middle of a smooth one), 3 × 3 k-points centred on Γ, Gaussian smearing of 0.15 eV extrapolated to zero, and a dipole correction. Sites and saddles were run without spin, unless a test of each found a lower magnetic state. Each site and saddle is converged to 0.03 eV/Å on DFT's own forces, and each saddle's DFT curvature along its path is negative or nearly zero, unless a doubt says otherwise. Forces had an SCF tolerance of 1e-6 eV an atom, which is looser than the default. Each energy had the default, and the program's search for lower electronic states.", "PBEsol": "Converged in the same way at its own lattice constant (-0.2%), with a cutoff of 420 eV. Its points began at r²SCAN+rVV10's, and it had no search of its own for other sites or paths.", "RPBE": "Converged in the same way at its own lattice constant (+1.1%), with a cutoff of 420 eV. Its points began at r²SCAN+rVV10's, and it had no search of its own for other sites or paths.", "search": "The learned potential PET-MAD-S v1.6.0, corrected to this case's 12 r²SCAN+rVV10 points, proposed the structures. From 6 unlike places it found 1 site and traced 2 paths between sites, and 2 exchanges with one surface atom, of which DFT followed the lowest if it came within about 0.6 eV of the hops. Every energy here is DFT's, but which sites a saddle joins, and the stability of each point in other directions, rest on that corrected potential. An exchange that DFT didn't follow can still end far below the adatom's lowest site.", "left_out": "The energies have no zero-point or thermal part, and no spin–orbit coupling. The cell is neutral, and the surface has no defects but those named."}, "known_errors": ["Against 87 measured barriers on flat faces, mostly of metals, r²SCAN+rVV10's median error is 26% (0.08 eV), more often too high than too low, which misses our mark of 20%. Between cases that share an adatom or a substrate and differ by over 0.1 eV, it has the right order in 169 of 186 pairs, with a mean error of 47% of the mean difference. The measurements have errors too, and those of different laboratories sometimes differ severalfold. On the 67 that all three have, the median errors are 25% in r²SCAN+rVV10, 26% in PBEsol and 19% in RPBE.", "Against 26 measured adsorption energies of metal atoms, nearly all on metals, r²SCAN+rVV10's median error is 26% (0.53 eV; always guessing the measured median gives 15%), and it binds too strongly in 21. That misses our mark of 10%.", "A harder search from other starts, begun on another potential, was made for 24 random cases of this sort. It changed none of 31 barriers by over 0.03 eV, and 2 more had a value in only one of the searches. Rearranged structures are only met by chance, and it met one over 0.1 eV below the usual search's lowest in 1 of those cases. In one its lowest site was 1.6 eV (20%) higher.", "In 15 random cases on flat metals, two more layers with a finer k-mesh and more vacuum changed barriers by a mean of 0.01 eV (2% of their mean size) and at most 0.03 eV, and adsorption energies by a mean of 0.04 eV (1% or less of their mean size) and at most 0.14 eV. In 1 case the larger cell gave no barrier. In one more the two cells' lowest sites were unlike structures, 2.8 eV apart.", "In 11 random cases on flat metals, a wider cell changed barriers by a mean of 0.01 eV (3% of their mean size) and at most 0.07 eV, and adsorption energies by a mean of 0.04 eV (1% of their mean size) and at most 0.11 eV. In one more the two cells' lowest sites were unlike structures, 1.1 eV apart."], "meanings": "An adsorption energy is from the clean slab and the free atom, and is negative where the atom binds. A barrier for hopping is the highest saddle on the lowest route that was found from the adatom's lowest site to a copy of it, less that site's energy. A structure counts as rearranged, and not as a site, if an atom of the slab has left its place, or if the adatom lies over 2 Å below where it would touch the slab from above (by covalent radii).", "energies_eV": {"barrier for hopping, in the easiest direction": {"r²SCAN+rVV10": 0.299, "PBEsol": 0.273, "RPBE": 0.186}, "adsorption energy": {"r²SCAN+rVV10": -3.404, "PBEsol": -3.367, "RPBE": -2.606}}, "agreement_between_methods": ["The barrier for hopping spans 0.113 eV among these 3 methods, or 45% of their mean size.", "The adsorption energy spans 0.798 eV among these 3 methods, or 26% of their mean size.", "They agree on the sign of each energy that more than one of them gives."], "rates_per_second": {"about": "At 25, 100, 250 and 400 °C, for crossing one copy of that saddle from the site that its barrier counts from, by transition-state theory with no tunnelling or recrossing. Every method takes r²SCAN+rVV10's prefactors, which treat the adatom alone, on a held slab, as a quantum harmonic oscillator. The prefactors haven't been checked against measurements, and an error of 0.1 eV in a barrier changes a rate 49-fold at 25 °C and 5.6-fold at 400 °C.", "hopping, in the easiest direction": {"prefactor": "2.3e12, 2.3e12, 2.3e12, 2.3e12 (from vibrations of 1.3, 2.4 and 3.7 THz at the site, and 1.6 and 3.2 THz across the saddle)", "r²SCAN+rVV10": "2.0e7, 2.1e8, 3.0e9, 1.3e10", "PBEsol": "5.5e7, 4.7e8, 5.3e9, 2.0e10", "RPBE": "1.6e9, 7.0e9, 3.6e10, 9.1e10", "fastest_over_slowest": "81, 34, 12, 7"}}, "routes_in_r²SCAN+rVV10": {"barrier for hopping, in the easiest direction": "Routes of this height span the whole plane. On the corrected potential one of them has 1 move, of 2.7 Å, and advances by (2.7, 0.0) Å."}, "sites_and_saddles_in_r²SCAN+rVV10": {"lowest site": {"place": "a long bridge (the lattice's own site)", "nearest_neighbours_A": "2 W at 2.79, 1 W at 3.13, 1 W at 3.14", "height_over_the_clean_slab's_outermost_atom_A": 2.25, "most_displaced_atom_of_the_slab": "W, by 0.06 Å", "adatom's_Bader_charge_e": 0.11, "adatom's_Hirshfeld_moment_muB": 0.0, "change_in_the_work_function_eV": -0.25, "atoms_around_the_adatom_A": "In 0.00 0.00 0.00; W 0.95 1.34 -2.26; W -0.95 -1.34 -2.26; W -1.82 1.28 -2.21; W 1.82 -1.28 -2.21; W 0.00 0.00 -4.41"}, "saddle of the hop": {"energy_over_the_lowest_site_eV": 0.299, "place": "a short bridge", "nearest_neighbours_A": "2 W at 2.83", "height_over_the_clean_slab's_outermost_atom_A": 2.45, "most_displaced_atom_of_the_slab": "W, by 0.04 Å", "adatom's_Bader_charge_e": 0.2, "adatom's_Hirshfeld_moment_muB": 0.0, "change_in_the_work_function_eV": -0.29, "adatom's_rough_share_of_the_motion_along_the_path": 0.99, "atoms_around_the_adatom_A": "In 0.00 0.00 0.00; W -0.46 1.33 -2.46; W 0.46 -1.33 -2.46; W -2.28 -1.28 -2.44; W 2.28 1.28 -2.44; W -3.19 1.30 -2.44; W 3.19 -1.30 -2.44"}}, "clean_surface": {"work_function_eV": {"r²SCAN+rVV10": 4.98, "PBEsol": 4.91, "RPBE": 4.67}, "top_layer's_d_band_centre_from_the_Fermi_level_eV": {"r²SCAN+rVV10": {"W": 0.0}}}, "free_atom": {"moment_muB": {"r²SCAN+rVV10": 1.0, "PBEsol": 1.0, "RPBE": 1.0}}, "run_times": ["r²SCAN+rVV10 relaxation of a bulk metal in the DFT code (1 atoms): 9 s on 8 vCPUs (AMD EPYC).", "r²SCAN+rVV10 relaxation of a clean slab (64 atoms): 432 s on 16 vCPUs (AMD EPYC).", "search for sites and paths on the learned potential PET-MAD-S v1.6.0 (65 atoms): 169 s on 8 vCPUs (AMD EPYC).", "r²SCAN+rVV10 single points that steer the search in the DFT code, 2 runs (65 atoms): 74 to 482 s each on 16 vCPUs (AMD EPYC, Intel Xeon).", "search for sites and paths on the learned potential PET-MAD-S v1.6.0, corrected to the DFT points so far, 2 runs (65 atoms): 171 to 279 s each on 8 vCPUs (AMD EPYC).", "r²SCAN+rVV10 points that settle a minimum, and its search for lower states, in the DFT code (65 atoms): 888 s on 16 vCPUs (AMD EPYC).", "r²SCAN+rVV10 points that settle a saddle, and its search for lower states, in the DFT code (65 atoms): 529 s on 16 vCPUs (AMD EPYC).", "r²SCAN+rVV10 single point of a clean slab, with the search for lower states, in the DFT code (64 atoms): 322 s on 16 vCPUs (AMD EPYC).", "r²SCAN+rVV10 states of a free atom in the DFT code (1 atoms): 169 s on 8 vCPUs (AMD EPYC).", "r²SCAN+rVV10 single points for the adatom's vibrations in the DFT code, 2 runs (65 atoms): 239 to 595 s each on 16 vCPUs (AMD EPYC, Intel Xeon).", "PBEsol relaxation of a bulk metal in the DFT code (1 atoms): 8 s on 8 vCPUs (AMD EPYC).", "PBEsol relaxation of a clean slab, 2 runs (64 atoms): 22 to 196 s each on 16 vCPUs (AMD EPYC).", "PBEsol single point of a clean slab, with the search for lower states, in the DFT code (64 atoms): 198 s on 16 vCPUs (AMD EPYC).", "PBEsol states of a free atom in the DFT code (1 atoms): 49 s on 8 vCPUs (AMD EPYC).", "PBEsol points that settle a minimum, and its search for lower states, in the DFT code (65 atoms): 282 s on 16 vCPUs (AMD EPYC).", "PBEsol points that settle a saddle, and its search for lower states, in the DFT code (65 atoms): 407 s on 16 vCPUs (Intel Xeon).", "RPBE relaxation of a bulk metal in the DFT code (1 atoms): 7 s on 8 vCPUs (AMD EPYC).", "RPBE relaxation of a clean slab, 2 runs (64 atoms): 18 to 209 s each on 16 vCPUs (AMD EPYC).", "RPBE single point of a clean slab, with the search for lower states, in the DFT code (64 atoms): 231 s on 16 vCPUs (AMD EPYC).", "RPBE states of a free atom in the DFT code (1 atoms): 86 s on 8 vCPUs (AMD EPYC).", "RPBE points that settle a minimum, and its search for lower states, in the DFT code (65 atoms): 872 s on 16 vCPUs (Intel Xeon).", "RPBE points that settle a saddle, and its search for lower states, in the DFT code (65 atoms): 284 s on 16 vCPUs (AMD EPYC)."]}